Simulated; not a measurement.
{"formula": "LaIrAsO", "space_group": "P4/nmm", "property": "Mössbauer parameters", "of": {"nucleus": "193Ir"}, "method": {"name": "r²SCAN", "program": "dft", "known_error": "These runs use's own PAW data, which differ from the ground state's."}, "notes": ["Spin–orbit coupling is left out, which can move the gradients at and beside Ir. In our tests it moved some heavy elements' by next to nothing, and Bi's in Bi₂Se₃ by over half."], "structure": {"origin_choice": 2, "cell": {"a": 4.086, "c": 8.701}, "sites": [["La", "2c", 0.25, 0.25, 0.3598], ["Ir", "2a", 0.75, 0.25, 0], ["As", "2c", 0.25, 0.25, 0.8415], ["O", "2b", 0.75, 0.25, 0.5]], "relaxed_in": "r²SCAN", "starting_structure": "a calculated one from the Alexandria database"}, "values": {"sites": {"Ir": {"isomer_shift_mm_per_s": -0.86, "quadrupole_splitting_mm_per_s": 0.45, "Vzz_1e21_V_per_m2": 2.9, "asymmetry": 0, "Vzz_axis": "along c"}}}, "ground_state": {"method": "r²SCAN", "program": "dft", "energy_above_hull_meV_per_atom": 0, "magnetic_order": "none"}, "notes_on_the_results": {"notes": ["The parameters are for atoms at rest. Velocities are for the γ ray of 73 keV. The splitting has the sign of eQVzz, for the ground level's tabulated quadrupole moment Q of +751 mb (Stone, IAEA, INDC(NDS)-0833, 2021).", "By Löwdin's projections in the DFT code, Ir's d orbitals hold 8.08 electrons, and dxy + dx²−y² − (dxz + dyz)/2 − dz² is −0.17, with z along the axis of Vzz. These counts move charge from anions to cations, so they compare only between sites with like neighbours, and to about 0.03 electron. A positive imbalance makes Vzz more positive, but uneven p orbitals, which aren't counted, often outweigh it.", "The isomer shift is against Ir metal, from the density at the nucleus by a straight line that is fitted to the measured shifts of 7 sites. So few sites make the known error itself unsure, and five of them are complex ions, which we calculated in salts of our own choice."]}, "run_times": {"this_property": ["r²SCAN single point with electric field gradients (8 atoms, 2,700 k-points): 82 s on 4 vCPUs (Intel Xeon).", "r²SCAN single point with electric field gradients on a coarser k-mesh as a check (8 atoms, 1,210 k-points): 22 s on 4 vCPUs (Intel Xeon).", "r²SCAN single point (8 atoms, 576 k-points): 24 s on 4 vCPUs (AMD EPYC).", "Together these used 8.5 vCPU-minutes."]}}